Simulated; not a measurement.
{"formula": "Cu3Ir3S8", "space_group": "R-3m", "property": "band gap", "method": {"name": "HSE06, without phonons or spin–orbit coupling", "program": "dft", "known_error": "In our tests HSE06 closed several narrow gaps, of up to 0.3 eV, and an optical one of 0.75 eV. A zero can also be false where the real crystal has a lower symmetry."}, "notes": ["The calculation keeps the crystal's symmetry, so it could miss a gap that needs orbitals or charges to order, or atoms to pair."], "structure": {"cell": {"a": 7.003, "c": 16.779}, "sites": [["Cu", "3a", 0, 0, 0], ["Cu", "6c", 0, 0, 0.3786], ["Ir", "9d", 0.5, 0, 0.5], ["S", "6c", 0, 0, 0.2404], ["S", "18h", 0.1551, 0.8449, 0.0878]], "relaxed_in": "r²SCAN", "starting_structure": "a calculated one from the Alexandria database"}, "values": {"band_gap_eV": 0.0, "band_gap_with_spin_orbit_eV": null}, "ground_state": {"method": "r²SCAN", "program": "dft", "energy_above_hull_meV_per_atom": 44, "band_gap_eV": 0.0, "band_gap_with_spin_orbit_eV": 0.0, "magnetic_order": "none"}, "notes_on_the_results": {"notes": ["HSE06 with spin–orbit coupling wasn't run, since so plain a metal would have no gap with it either."]}, "run_times": {"this_property": ["HSE06 single point with band energies (14 atoms, 4×4×4 k-mesh, bands at 4 k-points): 41 s on 16 vCPUs (AMD EPYC).", "HSE06 single point (14 atoms, 4×4×4 k-mesh): 21 s on 16 vCPUs (AMD EPYC).", "Together these used 17 vCPU-minutes."]}}